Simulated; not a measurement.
{"formula": "Sc2CoGaC", "space_group": "P4/mmm", "property": "optical response and colour of a metal", "method": {"name": "r²SCAN", "program": "dft", "known_error": "In our tests on 21 metals, its reflectance near 633 nm missed the measured one by 4 percentage points in the median, but by 19 to 28 in copper, TiN and AuAl₂, and in an earlier test by 38 in VN."}, "notes": ["The spectrum is that of independent particles, without local fields or spin–orbit coupling. The free electrons' damping isn't calculated, but taken as 0.1 eV. The transitions between bands are smeared by 0.1 eV, and their lifetimes, which would smooth peaks and dips, are left out.", "A reflectance is a flat surface's at normal incidence, and the colour is that of its mirror reflection in daylight. They and ε are means over polarisations. The film is free-standing and has that mean ε, and the sunlight is AM1.5G. The sphere is far smaller than the wavelength, and a value for a range is a mean over photon energy.", "These are the figures of the magnetic order that is given, and can change much with that order. The plasma energy and colour can be far off if the moments are false.", "The lowest plasmon is taken as the first energy at which ε₁ rises through zero with an ε₂ under 2, or under 5 if that zero is sharp. The strongest peak of energy loss can lie far higher. Over 8 eV ε₁ often grazes zero, so the plasmon can be many eV wide, and another zero could have counted. Its energy hasn't been tested against measurement.", "The remaining notes are on the crystal's structure and ground state.", "r²SCAN puts the magnetic metals Cr, Fe and Co too low in energy beside many of their compounds, so one that has been made can seem unstable, most of all where that element is among its competing phases.", "r²SCAN can give a metal moments that are too large, or that the real one lacks, and can choose the wrong order."], "values": {"unscreened_plasma_energy_of_free_electrons_eV": 3.17, "polarisation_of_plasmon_and_onset": "along c", "lowest_plasmon_eV": 15.49, "interband_onset_eV": null, "reflectance_percent": {"450 nm": 48, "550 nm": 51, "633 nm": 53, "650 nm": 53}, "permittivity_at_633_nm": {"ε1": 2.7, "ε2": 20}, "interband_ε2": {"0.5 eV": 29, "0.75 eV": 20, "1 eV": 28, "1.25 eV": 25, "1.5 eV": 23, "2 eV": 19, "3 eV": 13, "5 eV": 7.5}, "colour_CIELAB": {"L*": 77, "a*": 1, "b*": 3, "C*": 4}, "sunlight_absorbed_by_an_opaque_piece_percent": 47, "daylight_through_a_10_nm_film_percent": 25, "width_of_hyperbolic_range_eV": null, "absorption_of_a_small_sphere_in_water_um2_per_um3": {"400 to 700 nm": 16, "700 to 1350 nm": 5.4}, "mean_interband_ε2_from_800_to_2500_nm": 24}, "structure": {"cell": {"a": 4.509, "c": 3.738}, "sites": [["Sc", "2e", 0, 0.5, 0.5], ["Co", "1a", 0, 0, 0], ["Ga", "1c", 0.5, 0.5, 0], ["C", "1b", 0, 0, 0.5]], "relaxed_in": "r²SCAN", "starting_structure": "a calculated one from the Alexandria database"}, "ground_state": {"method": "r²SCAN", "program": "dft", "energy_above_hull_meV_per_atom": 55, "magnetic_order": "antiferromagnetic"}, "notes_on_the_results": {"notes": ["The free electrons' plasma energy is 3.17 eV (2.8 across c and 3.7 along c). The plasmon is given for light polarised along c, where the crystal conducts best. That polarisation's ε₁ first rises through zero at 0.95 eV, but with an ε₂ of 24 that is too damped to count as a plasmon. The lowest zero that is sharp, or has little loss, is the plasmon at 15.49 eV.", "Up to 8 eV, the mean ε₂ of the transitions between bands has a local peak of 29 at 1.1 eV. For light polarised along c, the ε₂ of the transitions between bands is already over 1 at 0.3 eV, the lowest energy that is looked at, so no onset is given. A clear window, in which it stays under 1 just above the plasmon, is looked for only where the plasmon lies under 5 eV.", "At 633 nm, by axis, ε is 5.1 + 22i across c and −2.2 + 15i along c. Depending on the polarisation, the reflectance runs from 49 to 58%, a contrast of 9 points.", "The absorption of a small sphere of it in water has no strong, clear peak between 0.5 and 5 eV, but rises to 63 μm² per μm³ by 5 eV. The sphere's plasmon needs ε₁ near −3.5 and a small ε₂.", "From 1.48 eV to 2.78 eV, ε₁ is negative for one polarisation and positive for another, and that is the widest of several such stretches. But to count as hyperbolic it has to be larger in size than ε₂ in both, and no such range is 0.05 eV wide. Within that stretch it comes nearest at 1.76 eV, where ε is 8.8 + 20i across c and −4.9 + 19i along c.", "The order of its spins splits polarisations that the structure makes alike, so its contrast between polarisations and any hyperbolic range may owe something to that order, and aren't given as values."]}, "run_times": {"this_property": ["r²SCAN single point with independent-particle optics (10 atoms, 576 k-points, 288-point k-mesh for the optics, 135 bands, k·p interpolation between the k-points, spin-polarised): 54 s on 16 vCPUs (AMD EPYC)."]}}